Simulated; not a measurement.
{"formula": "Os2B3", "space_group": "P6_3/mmc", "property": "Seebeck coefficient against doping and temperature", "of": {"carriers": "electrons"}, "method": {"name": "Boltzmann equation at a constant relaxation time, on r²SCAN's bands with spin–orbit coupling", "program": "The DFT code and BoltzTraP2 26.3.1", "known_error": "In our tests on six undoped semimetals at 300 K, it had the wrong sign in four, and missed the measured coefficients by 9 to 177 μV/K. In later tests with the DFT code on ScAs and WSi₂, whose bands overlap by over 1 eV, it had the right signs, and missed their small coefficients by up to 7 μV/K. Our only test on a doped crystal whose bands overlap by over 0.1 eV in r²SCAN was Cu₃SbSe₄, which is really a semiconductor, and there it missed measured coefficients by up to 340 μV/K."}, "notes": ["Each mass is that of one parabolic band with as many electrons and the same conductivity or Seebeck coefficient. Those are of the electrons alone, and count the undoped crystal's own among them. The Seebeck mass is null where no such band was found.", "The values without an axis are for grains of all orientations side by side.", "While one sign of carrier conducts, the coefficient depends on how the relaxation time changes with energy, and not on its length. The second set of values has scattering in proportion to the density of states, which in doped crystals missed measurements by more, nearly always falling short, and sometimes had the wrong sign. Among undoped semimetals it had the measured sign in CoSi, NbP, NbAs, TaAs and ScAs, but on r²SCAN's bands not in Fe₂VAl.", "Doping only moves the Fermi level in the static crystal's bands, which is crude at 10²¹ per cm³. Phonon drag and polarons are left out, and whether the crystal can be so doped or so heated isn't calculated."], "caution": "Some of these results are doubtful; see the notes after them.", "values": {"seebeck_coefficient_microvolt_per_K": null}, "structure": {"cell": {"a": 2.928, "c": 12.87}, "sites": [["Os", "4f", "1/3", "2/3", 0.6399], ["B", "2c", "1/3", "2/3", 0.25], ["B", "4f", "1/3", "2/3", 0.031]], "relaxed_in": "r²SCAN", "starting_structure": "a calculated one from the Materials Project"}, "ground_state": {"method": "r²SCAN", "program": "dft", "energy_above_hull_meV_per_atom": 0, "magnetic_order": "none"}, "notes_on_the_results": {"notes": ["The interpolation misses further points by about 16 meV, which is more than our check allows. So the figures are only a guide, and aren't counted as this crystal's values.", "The undoped crystal's own electrons and holes change the coefficient by 10 μV/K or more up to 10²¹ per cm³ at 300 K, up to 10²¹ at 600 K and up to 10²¹ at 900 K, and the second set's often at heavier doping and lower temperature too. Those values, of which some even have their sign reversed, hang on the overlap, and on giving electrons and holes the same relaxation time. r²SCAN can close a real gap.", "The bands have an overlap of 2.70 eV, against an overlap of 2.77 eV without spin–orbit coupling. A narrow gap or an overlap can change much with the method, and these results with it.", "Within 0.3 eV of their bottom, the conduction bands have minima at a point near k = (0.17, 0, 0.5) (one valley). Here k is in the reciprocal axes of the conventional cell. Valleys with a barrier of under 15 meV between them count as one.", "BoltzTraP2 interpolated the bands from 779 k-points that symmetry leaves distinct, and misses further points in and around the overlap by about 16 meV.", "If the real crystal has a gap, even HSE06 may leave it too narrow or closed, since the structure was relaxed without one, which can move the bonds that set it.", "The undoped values hang on the overlap, and the coefficient above all on the assumption that electrons and holes have the same relaxation time.", "No doping that was calculated gives the coefficient the carriers' own sign, so they have no power factor."]}, "run_times": {"this_property": ["r²SCAN+SOC single point with band energies, 4 runs (10 atoms, 784 k-points): from 11 s (bands at 42 k-points) to 25 s (bands at 248 k-points) on 16 vCPUs (AMD EPYC), summing to 80 s.", "BoltzTraP2, band interpolation and Boltzmann transport (10 atoms, 11 bands, 779 irreducible k-points): 60 s on 4 vCPUs (Intel Xeon).", "BoltzTraP2, band interpolation and search for valleys (10 atoms, 11 bands, 779 irreducible k-points): 44 s on 4 vCPUs (Intel Xeon).", "Together these used 28 vCPU-minutes."]}}